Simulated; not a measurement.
{"material": "ScAu on F-terminated diamond(111)", "family": "contacts to diamond", "design": {"semiconductor": "diamond", "face": "(111)", "contact": "ScAu", "termination": "F"}, "name": "ScAu on F-terminated diamond(111)", "semiconductor": "diamond", "semiconductor_face": "(111)", "contact": "ScAu", "contact_structure": "relaxed from COD 1510291", "contact_space_group": "Pm-3m", "spin": "none, so any magnetic order is left out", "terminating_element": "F", "segregated_element": null, "method": "Periodic cells of alternating semiconductor and contact, each with two interfaces and its own orientation of the contact, which takes the strain. The learned potential PET-MAD chose each cell's endings and arrangement. Our DFT code then relaxed all but the semiconductor's middle in r²SCAN (PAW, 480 eV). A barrier joins r²SCAN's Fermi level to the bulk's HSE06 band edges through the electrostatic potential in that middle, with spin–orbit coupling in the valence edge. It and the interface energy are means of the cell's two interfaces. The interface energy is against the bulk semiconductor and the strained contact, whose strain energy is the learned potential's, at the chemical potentials given, which are in the middle of any range that is left free, and against the pure element for any added atoms. That with no reservoir has each cell at the potentials that favour it least, of those that the two crystals allow. A relaxation has settled once its forces are under 0.12 eV/Å and the next step promises under 0.03 eV, or once they are under 0.35 eV/Å and two steps have gained under 0.03 eV.", "check_against_measurements": {"summary": "This method failed its comparison with measurements on such contacts. Against published hole barriers of 38 contacts on bare or terminated diamond, it was 0.62 eV off (root mean square), and 0.31 eV too high on average. The difference between two contacts or terminations was 0.66 eV off, which ties with the 0.67 eV of predicting none. Compounds and interface energies are unchecked. That comparison came before terminated faces were made to keep their order, and a rerun of most of those cases was no better. The calculated gap is 5.30 eV, against a measured 5.47 (as quoted by Baumann and Nemanich, Journal of Applied Physics 83, 2072, 1998). So these values are this method's, and aren't known to be a real contact's.", "properties": {}}, "notes": ["the interface energy includes the added atoms' binding, against their own gas or crystal, so it can be negative", "every interface is clean and at 0 K; the search lets the outer 3 to 4 Å of each crystal mix, which for a reactive metal can take up most or all of the contact, as that may be only 11 Å thick", "the search is short and can miss the lowest arrangement, and the barriers have no image lowering or band bending", "the k-mesh is shifted to leave out the zone's centre, so states at a band's very edge aren't sampled; a negative barrier means that the Fermi level lies in the band, and its size is rough", "VASP supplied the band edges' small steps from the k-mesh to the true extrema, and the spin–orbit shift", "each face has one terminating atom for each of its outer atoms, and the search favoured arrangements that keep that layer on it under the contact"], "caution": "Some of these results are doubtful; see the notes after them.", "electron_barrier_eV": 0.29, "hole_barrier_eV": 5.01, "hse06_band_gap_eV": 5.3, "interface_energy_J_per_m2": -4.28, "interface_energy_with_no_reservoir_J_per_m2": -3.96, "values_are": "means over the cells", "cells_without_a_result": 0, "barrier_standard_error_eV": 0.16, "barrier_standard_error_is": "from the 0.23 eV by which such a contact's cells usually scatter", "chemical_potentials_against_the_elements_eV": {"C": 0.0, "Sc": -0.88, "Au": -0.88}, "cells": [{"contact_face": "(111)", "contact_strains_percent": [5.2, 5.2], "area_angstrom2": 22.0, "formula": "C88Au5F8Sc6", "electron_barrier_eV": 0.3, "hole_barrier_eV": 5.0, "interface_energy_J_per_m2": -4.28, "k_mesh": [6, 6, 1], "largest_force_eV_per_angstrom": 0.306, "relaxation_settled": true, "thickest_mixed_layer_angstrom": 0.0, "contact_atoms": 11, "contact_atoms_over_3.6_angstrom_from_the_semiconductors": 11, "structure_from_the_learned_potential": {"lattice_angstrom": [[5.035, 0.0, 0.0], [-2.518, 4.361, 0.0], [2.505, -0.024, 36.931]], "species": ["Sc", "Au", "Sc", "F", "F", "F", "F", "C", "C", "C", "C", "C", "C", "C", "C", "C", "C", "C", "C", "C", "C", "C", "C", "C", "C", "C", "C", "C", "C", "C", "C", "C", "C", "C", "C", "C", "C", "C", "C", "C", "C", "C", "C", "C", "C", "C", "C", "C", "C", "C", "C", "C", "C", "C", "C", "C", "C", "C", "C", "C", "C", "C", "C", "C", "C", "C", "C", "C", "C", "C", "C", "C", "C", "C", "C", "C", "C", "C", "C", "C", "C", "C", "C", "C", "C", "C", "C", "C", "C", "C", "C", "C", "C", "C", "C", "F", "F", "F", "F", "Sc", "Au", "Sc", "Au", "Sc", "Au", "Sc", "Au"], "cartesian_positions_angstrom": [[0.007, 2.913, -15.626], [0.004, 0.005, -14.862], [2.523, 1.456, -13.72], [-1.244, 2.182, -11.919], [0.007, 4.354, -11.915], [1.256, 2.189, -11.922], [-2.504, 4.369, -11.891], [0.007, 0.001, -10.496], [3.776, 2.179, -10.494], [0.004, 4.365, -10.489], [1.264, 2.178, -10.494], [3.784, 0.727, -10.019], [0.002, 2.906, -10.027], [2.52, 2.909, -10.022], [1.263, 0.726, -10.016], [3.777, 0.731, -8.466], [0.002, 2.911, -8.47], [2.52, 2.908, -8.471], [1.26, 0.728, -8.465], [2.518, 1.456, -7.955], [0.002, 1.458, -7.959], [1.262, 3.636, -7.96], [-1.257, 3.634, -7.956], [2.514, 1.455, -6.413], [-0.007, 1.455, -6.414], [1.258, 3.636, -6.415], [-1.261, 3.636, -6.412], [3.772, 2.183, -5.901], [2.517, 0.0, -5.904], [2.516, 4.364, -5.905], [1.253, 2.181, -5.908], [3.773, 2.184, -4.364], [2.516, 0.004, -4.365], [2.516, 4.365, -4.367], [1.257, 2.186, -4.37], [1.256, 0.733, -3.856], [-0.003, 2.91, -3.855], [3.775, 0.731, -3.854], [2.515, 2.912, -3.854], [1.259, 0.727, -2.313], [0.0, 2.907, -2.313], [3.777, 0.727, -2.313], [2.518, 2.907, -2.313], [2.518, 1.454, -1.799], [1.259, 3.634, -1.799], [0.0, 1.454, -1.799], [-1.259, 3.634, -1.799], [2.518, 1.454, -0.257], [1.259, 3.634, -0.257], [0.0, 1.454, -0.257], [-1.259, 3.634, -0.257], [-1.259, 2.18, 0.257], [-2.518, 4.361, 0.257], [1.259, 2.18, 0.257], [0.0, 4.361, 0.257], [-1.259, 2.18, 1.799], [-2.518, 4.361, 1.799], [1.259, 2.18, 1.799], [0.0, 4.361, 1.799], [0.0, 2.907, 2.313], [1.259, 0.727, 2.313], [2.518, 2.907, 2.313], [3.777, 0.727, 2.313], [0.003, 2.908, 3.856], [1.258, 0.729, 3.854], [2.518, 2.91, 3.856], [3.782, 0.73, 3.854], [2.52, 1.454, 4.367], [1.26, 3.639, 4.371], [0.002, 1.456, 4.373], [-1.256, 3.636, 4.369], [1.262, 3.636, 5.908], [2.518, 1.453, 5.906], [-1.258, 3.635, 5.907], [0.004, 1.455, 5.91], [-1.258, 2.181, 6.415], [2.519, -0.0, 6.418], [1.263, 2.183, 6.42], [-2.515, 4.362, 6.422], [-1.255, 2.18, 7.961], [0.002, 4.361, 7.962], [-2.518, 4.36, 7.969], [1.26, 2.183, 7.965], [2.522, 2.905, 8.478], [3.775, 0.728, 8.475], [1.263, 0.728, 8.472], [0.002, 2.909, 8.475], [3.78, 0.729, 10.026], [1.257, 0.729, 10.025], [0.002, 2.906, 10.028], [2.518, 2.907, 10.034], [-1.256, 3.637, 10.497], [1.259, 3.637, 10.502], [2.518, 1.452, 10.501], [0.002, 1.455, 10.513], [0.005, 1.455, 11.909], [-1.267, 3.628, 11.922], [2.52, 1.459, 11.926], [1.274, 3.629, 11.927], [-0.005, 4.355, 13.723], [-0.01, 1.449, 14.863], [2.516, 2.897, 15.629], [-0.007, 4.345, 16.488], [-0.004, 1.443, 17.562], [2.502, 2.914, 18.462], [-0.005, 4.348, 19.372], [-0.012, 1.431, 20.446]]}, "structure_relaxed_in_r2scan": {"lattice_angstrom": [[5.035, 0.0, 0.0], [-2.518, 4.361, 0.0], [2.611, -0.058, 38.005]], "species": ["Sc", "Au", "Sc", "F", "F", "F", "F", "C", "C", "C", "C", "C", "C", "C", "C", "C", "C", "C", "C", "C", "C", "C", "C", "C", "C", "C", "C", "C", "C", "C", "C", "C", "C", "C", "C", "C", "C", "C", "C", "C", "C", "C", "C", "C", "C", "C", "C", "C", "C", "C", "C", "C", "C", "C", "C", "C", "C", "C", "C", "C", "C", "C", "C", "C", "C", "C", "C", "C", "C", "C", "C", "C", "C", "C", "C", "C", "C", "C", "C", "C", "C", "C", "C", "C", "C", "C", "C", "C", "C", "C", "C", "C", "C", "C", "C", "F", "F", "F", "F", "Sc", "Au", "Sc", "Au", "Sc", "Au", "Sc", "Au"], "cartesian_positions_angstrom": [[-0.054, 2.916, -16.303], [0.022, 0.02, -15.35], [2.555, 1.475, -14.679], [-1.249, 2.172, -11.902], [0.015, 4.358, -11.899], [1.261, 2.181, -11.901], [-2.523, 4.364, -11.892], [0.005, -0.003, -10.53], [3.78, 2.178, -10.528], [0.002, 4.358, -10.525], [1.262, 2.178, -10.526], [3.781, 0.724, -10.033], [0.003, 2.904, -10.03], [2.521, 2.905, -10.028], [1.262, 0.725, -10.026], [3.779, 0.724, -8.483], [0.004, 2.905, -8.478], [2.522, 2.902, -8.478], [1.262, 0.724, -8.476], [2.521, 1.45, -7.964], [0.002, 1.451, -7.965], [1.263, 3.633, -7.967], [-1.256, 3.631, -7.965], [2.522, 1.452, -6.424], [0.004, 1.453, -6.424], [1.262, 3.632, -6.426], [-1.256, 3.631, -6.424], [3.78, 2.178, -5.91], [2.52, -0.002, -5.912], [2.52, 4.359, -5.911], [1.263, 2.18, -5.91], [3.779, 2.18, -4.367], [2.521, -0.0, -4.37], [2.519, 4.36, -4.368], [1.261, 2.179, -4.367], [1.26, 0.725, -3.855], [0.002, 2.908, -3.853], [3.779, 0.726, -3.854], [2.519, 2.907, -3.855], [1.259, 0.727, -2.313], [0.0, 2.907, -2.313], [3.777, 0.727, -2.313], [2.518, 2.907, -2.313], [2.518, 1.454, -1.799], [1.259, 3.634, -1.799], [0.0, 1.454, -1.799], [-1.259, 3.634, -1.799], [2.518, 1.454, -0.257], [1.259, 3.634, -0.257], [0.0, 1.454, -0.257], [-1.259, 3.634, -0.257], [-1.259, 2.18, 0.257], [-2.518, 4.361, 0.257], [1.259, 2.18, 0.257], [0.0, 4.361, 0.257], [-1.259, 2.18, 1.799], [-2.518, 4.361, 1.799], [1.259, 2.18, 1.799], [0.0, 4.361, 1.799], [0.0, 2.907, 2.313], [1.259, 0.727, 2.313], [2.518, 2.907, 2.313], [3.777, 0.727, 2.313], [-0.0, 2.907, 3.854], [1.258, 0.727, 3.854], [2.519, 2.906, 3.853], [3.775, 0.726, 3.854], [2.516, 1.454, 4.367], [1.26, 3.634, 4.367], [-0.002, 1.453, 4.366], [-1.26, 3.635, 4.368], [1.258, 3.634, 5.91], [2.515, 1.455, 5.909], [-1.262, 3.634, 5.91], [-0.002, 1.454, 5.909], [-1.262, 2.181, 6.422], [2.515, 0.002, 6.421], [1.256, 2.181, 6.423], [-2.521, 4.362, 6.422], [-1.263, 2.184, 7.964], [-0.004, 4.362, 7.962], [-2.522, 4.362, 7.963], [1.254, 2.185, 7.964], [2.513, 2.91, 8.478], [3.77, 0.73, 8.474], [1.254, 0.73, 8.474], [-0.006, 2.911, 8.481], [3.769, 0.732, 10.024], [1.249, 0.734, 10.024], [-0.007, 2.914, 10.032], [2.512, 2.911, 10.033], [-1.266, 3.642, 10.523], [1.251, 3.64, 10.522], [2.509, 1.456, 10.524], [-0.01, 1.46, 10.521], [-0.01, 1.476, 11.887], [-1.264, 3.631, 11.906], [2.508, 1.462, 11.908], [1.246, 3.629, 11.906], [-0.01, 4.407, 14.349], [0.014, 1.475, 15.09], [2.594, 2.858, 16.018], [0.217, 4.115, 17.034], [0.062, 1.388, 17.851], [2.544, 3.045, 18.863], [-0.025, 4.312, 19.847], [-0.171, 1.363, 20.645]]}}, {"contact_face": "(111)", "contact_strains_percent": [5.2, 5.2], "area_angstrom2": 22.0, "formula": "C80Au5F8Sc6", "electron_barrier_eV": 0.27, "hole_barrier_eV": 5.02, "interface_energy_J_per_m2": -4.27, "rough_electron_barriers_at_the_semiconductors_upper_and_lower_faces_from_the_field_in_its_middle_eV": [0.2, 0.35], "k_mesh": [6, 6, 1], "largest_force_eV_per_angstrom": 0.216, "relaxation_settled": true, "thickest_mixed_layer_angstrom": 0.0, "contact_atoms": 11, "contact_atoms_over_3.6_angstrom_from_the_semiconductors": 11, "structure_from_the_learned_potential": {"lattice_angstrom": [[5.035, 0.0, 0.0], [-2.518, 4.361, 0.0], [1.248, -2.189, 34.875]], "species": ["Sc", "Au", "Sc", "F", "F", "F", "F", "C", "C", "C", "C", "C", "C", "C", "C", "C", "C", "C", "C", "C", "C", "C", "C", "C", "C", "C", "C", "C", "C", "C", "C", "C", "C", "C", "C", "C", "C", "C", "C", "C", "C", "C", "C", "C", "C", "C", "C", "C", "C", "C", "C", "C", "C", "C", "C", "C", "C", "C", "C", "C", "C", "C", "C", "C", "C", "C", "C", "C", "C", "C", "C", "C", "C", "C", "C", "C", "C", "C", "C", "C", "C", "C", "C", "C", "C", "C", "C", "F", "F", "F", "F", "Sc", "Au", "Sc", "Au", "Sc", "Au", "Sc", "Au"], "cartesian_positions_angstrom": [[-1.255, 3.641, -15.625], [1.257, 2.187, -14.859], [3.78, 0.736, -13.723], [-0.007, 4.347, -11.918], [3.768, 2.193, -11.912], [0.018, -0.008, -11.917], [1.26, 2.181, -11.895], [1.256, 2.181, -10.499], [2.516, -0.003, -10.496], [3.773, 2.18, -10.488], [5.034, 0.0, -10.495], [3.775, 0.724, -10.024], [1.258, 0.726, -10.017], [-0.001, 2.906, -10.014], [2.512, 2.908, -10.014], [3.772, 0.726, -8.465], [-0.005, 2.907, -8.461], [1.256, 0.727, -8.462], [2.514, 2.909, -8.458], [2.514, 1.454, -7.954], [1.254, 3.634, -7.952], [-0.004, 1.452, -7.956], [-1.262, 3.636, -7.951], [2.519, 1.456, -6.411], [1.257, 3.636, -6.413], [-0.003, 1.454, -6.415], [-1.26, 3.635, -6.411], [2.516, 0.001, -5.903], [3.778, 2.182, -5.897], [2.516, 4.362, -5.898], [1.256, 2.182, -5.902], [-0.002, 4.361, -4.365], [-1.259, 2.182, -4.358], [-2.519, 4.361, -4.356], [1.258, 2.179, -4.361], [1.259, 0.726, -3.851], [0.001, 2.91, -3.849], [3.772, 0.725, -3.851], [2.516, 2.907, -3.85], [1.259, 0.727, -2.313], [0.0, 2.907, -2.313], [3.777, 0.727, -2.313], [2.518, 2.907, -2.313], [2.518, 1.454, -1.799], [1.259, 3.634, -1.799], [0.0, 1.454, -1.799], [-1.259, 3.634, -1.799], [2.518, 1.454, -0.257], [1.259, 3.634, -0.257], [0.0, 1.454, -0.257], [-1.259, 3.634, -0.257], [-1.259, 2.18, 0.257], [-2.518, 4.361, 0.257], [1.259, 2.18, 0.257], [0.0, 4.361, 0.257], [-1.259, 2.18, 1.799], [-2.518, 4.361, 1.799], [1.259, 2.18, 1.799], [0.0, 4.361, 1.799], [0.0, 2.907, 2.313], [1.259, 0.727, 2.313], [2.518, 2.907, 2.313], [3.777, 0.727, 2.313], [0.004, 2.912, 3.85], [1.264, 0.727, 3.851], [2.519, 2.906, 3.851], [3.779, 0.726, 3.851], [-1.258, 3.634, 4.366], [0.004, 1.457, 4.356], [2.522, 1.454, 4.366], [1.263, 3.635, 4.367], [-1.257, 3.632, 5.912], [0.002, 1.448, 5.898], [1.26, 3.632, 5.91], [2.52, 1.449, 5.909], [1.258, 2.176, 6.416], [2.518, 4.36, 6.42], [0.003, 4.358, 6.423], [3.781, 2.174, 6.415], [0.001, -0.005, 7.972], [1.259, 2.18, 7.968], [3.778, 2.18, 7.968], [-0.001, 4.357, 7.98], [1.26, 0.727, 8.443], [0.002, 2.904, 8.449], [2.518, 2.903, 8.448], [3.776, 0.725, 8.448], [2.523, 2.907, 9.841], [1.249, 0.738, 9.865], [0.004, 2.889, 9.871], [3.794, 0.731, 9.87], [2.51, 0.004, 11.672], [2.513, 2.912, 12.806], [-0.003, 1.457, 13.575], [2.512, 0.001, 14.437], [2.512, 2.908, 15.505], [-0.02, 1.463, 16.411], [2.51, -0.001, 17.318], [2.514, 2.904, 18.387]]}, "structure_relaxed_in_r2scan": {"lattice_angstrom": [[5.035, 0.0, 0.0], [-2.518, 4.361, 0.0], [1.187, -2.138, 35.885]], "species": ["Sc", "Au", "Sc", "F", "F", "F", "F", "C", "C", "C", "C", "C", "C", "C", "C", "C", "C", "C", "C", "C", "C", "C", "C", "C", "C", "C", "C", "C", "C", "C", "C", "C", "C", "C", "C", "C", "C", "C", "C", "C", "C", "C", "C", "C", "C", "C", "C", "C", "C", "C", "C", "C", "C", "C", "C", "C", "C", "C", "C", "C", "C", "C", "C", "C", "C", "C", "C", "C", "C", "C", "C", "C", "C", "C", "C", "C", "C", "C", "C", "C", "C", "C", "C", "C", "C", "C", "C", "F", "F", "F", "F", "Sc", "Au", "Sc", "Au", "Sc", "Au", "Sc", "Au"], "cartesian_positions_angstrom": [[-1.174, 3.586, -16.249], [1.26, 2.183, -15.302], [3.744, 0.748, -14.631], [0.003, 4.361, -11.908], [3.784, 2.18, -11.911], [0.006, 0.002, -11.908], [1.259, 2.179, -11.901], [1.266, 2.178, -10.532], [2.526, -0.001, -10.532], [3.783, 2.176, -10.535], [5.04, -0.002, -10.535], [3.784, 0.725, -10.032], [1.265, 0.724, -10.034], [0.007, 2.904, -10.037], [2.524, 2.904, -10.034], [3.781, 0.726, -8.481], [0.004, 2.906, -8.488], [1.264, 0.726, -8.484], [2.522, 2.905, -8.484], [2.522, 1.452, -7.97], [1.263, 3.632, -7.971], [0.005, 1.453, -7.97], [-1.254, 3.633, -7.969], [2.521, 1.454, -6.427], [1.264, 3.632, -6.428], [0.004, 1.453, -6.428], [-1.256, 3.632, -6.425], [2.522, -0.001, -5.914], [3.781, 2.178, -5.913], [2.52, 4.362, -5.913], [1.261, 2.179, -5.914], [0.003, 4.361, -4.37], [-1.257, 2.18, -4.369], [-2.515, 4.36, -4.369], [1.261, 2.18, -4.37], [1.26, 0.727, -3.856], [0.002, 2.907, -3.855], [3.779, 0.726, -3.855], [2.519, 2.908, -3.855], [1.259, 0.727, -2.313], [0.0, 2.907, -2.313], [3.777, 0.727, -2.313], [2.518, 2.907, -2.313], [2.518, 1.454, -1.799], [1.259, 3.634, -1.799], [0.0, 1.454, -1.799], [-1.259, 3.634, -1.799], [2.518, 1.454, -0.257], [1.259, 3.634, -0.257], [0.0, 1.454, -0.257], [-1.259, 3.634, -0.257], [-1.259, 2.18, 0.257], [-2.518, 4.361, 0.257], [1.259, 2.18, 0.257], [0.0, 4.361, 0.257], [-1.259, 2.18, 1.799], [-2.518, 4.361, 1.799], [1.259, 2.18, 1.799], [0.0, 4.361, 1.799], [0.0, 2.907, 2.313], [1.259, 0.727, 2.313], [2.518, 2.907, 2.313], [3.777, 0.727, 2.313], [-0.002, 2.907, 3.856], [1.255, 0.728, 3.855], [2.515, 2.91, 3.855], [3.774, 0.728, 3.855], [-1.263, 3.636, 4.369], [-0.004, 1.454, 4.37], [2.514, 1.456, 4.365], [1.256, 3.636, 4.369], [-1.262, 3.639, 5.915], [-0.005, 1.458, 5.915], [1.253, 3.639, 5.916], [2.512, 1.456, 5.911], [1.255, 2.184, 6.427], [2.512, 4.365, 6.427], [-0.005, 4.366, 6.429], [3.77, 2.184, 6.424], [-0.008, 0.007, 7.979], [1.249, 2.185, 7.979], [3.768, 2.186, 7.975], [-0.009, 4.367, 7.982], [1.251, 0.733, 8.479], [-0.01, 2.914, 8.475], [2.509, 2.912, 8.465], [3.766, 0.734, 8.476], [2.504, 2.905, 9.838], [1.259, 0.737, 9.866], [-0.008, 2.912, 9.863], [3.762, 0.736, 9.864], [2.523, 0.006, 12.232], [2.504, 2.921, 13.018], [-0.046, 1.483, 13.931], [2.366, 0.079, 14.96], [2.433, 2.957, 15.785], [-0.144, 1.547, 16.768], [2.521, 0.0, 17.78], [2.764, 2.764, 18.568]]}}], "notes_on_the_results": {"notes": ["at electron barriers under 0.36 eV the Fermi level is inside r²SCAN's own conduction band, whose electrons may hold the barrier up", "the search could add or remove atoms at the chemical potentials given, as if from a reservoir, and the interface energy includes what that gained; had the two crystals been their only source, with pure elements left over, the same cells would give −3.96 J/m², or less if those elements reacted in turn"]}, "run_times": ["structure search with the learned potential PET-MAD, 2 runs (99 to 107 atoms): 708 to 771 s each on 16 vCPUs (AMD EPYC).", "r²SCAN relaxation in our DFT code, 2 runs (99 to 107 atoms): 237 to 455 s each on 16 vCPUs (Intel Xeon).", "r²SCAN single point in our DFT code, 2 runs (99 to 107 atoms): 310 to 315 s each on 16 vCPUs (Intel Xeon)."]}